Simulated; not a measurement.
{"formula": "RhAl", "space_group": "Pm-3m", "property": "dilute substitutional solute", "of": {"solute": "Sn"}, "method": {"name": "r²SCAN supercell, relaxed in a fixed cell and corrected for its strain", "program": "dft", "known_error": "In pure non-magnetic metals, plain r²SCAN missed 22 measured heats of solution by 0.13 eV on average and up to 0.5, 32 changes of volume by 0.6 Å³ and up to 3.8, with transition metals' the worst, and 18 bindings with a vacancy by 0.07 eV and up to 0.2, and all three heats at saturation were 0.3 to 0.7 eV too high; no compound was checked."}, "notes": ["One atom of Sn took the place of one of Al or Rh in a supercell of 64 atoms that repeats every 10.3 Å, and the atoms were relaxed in the fixed cell. Each of two unlike sites was calculated."], "caution": "Some of these results are doubtful; see the notes after them.", "values": {"replaces": "Al", "heat_of_solution_from_its_element_eV": 0.13, "chemical_potential_of_the_replaced_atom_for_that_heat_from_its_element_eV": -2.33, "heat_of_solution_at_saturation_eV": 1.1, "change_of_volume_Å3_per_solute_atom": 8.0, "strongest_binding_with_a_neighbouring_vacancy_that_is_not_rare_at_that_chemical_potential_eV": 0.45, "that_vacancy_is_of": "Al"}, "structure": {"cell": {"a": 2.978}, "sites": [["Rh", "1a", 0, 0, 0], ["Al", "1b", 0.5, 0.5, 0.5]], "relaxed_in": "r²SCAN", "starting_structure": "a calculated one from the Materials Project"}, "ground_state": {"method": "r²SCAN", "program": "dft", "energy_above_hull_meV_per_atom": 0, "magnetic_order": "none"}, "notes_on_the_results": {"notes": ["Its heat of solution on Al is 0.13 eV, counted from grey Sn (space group Fd-3m). That is for the growth of the host that favours the solute most, with a chemical potential, counted from the element at 0 K, of −2.33 eV for Al, in equilibrium with elemental Rh. The heat would be 3.20 eV on Rh, in the growth that favours each. So those differences needn't be site preferences. The Sn prefers the site of Al to that of Rh by 5.10 eV where the host is grown poorest in Al, and the site of Al to that of Rh by 1.04 eV where it is poorest in Rh. At saturation the heat on Al is 1.10 eV, with chemical potentials, counted from the elements at 0 K, of −0.83 eV for Sn and −2.19 eV for Al, in equilibrium with solid RhSn (structure by analogy). That heat depends on how stable solid RhSn really is, for which only a predicted structure was used. The higher the heat at saturation, the less dissolves. r²SCAN puts grey tin about 0.1 eV too low beside the metal, which raises a heat that is counted from it.", "With the Sn on Al, relaxing moves the nearest atoms: 8 Rh by 0.04 Å outwards; 6 Al by 0.04 Å outwards. The Sn stays on the site, and as nearest neighbours has 8 Rh at 2.62 Å and 6 Al at 3.02 Å. By the cell's stress and the host's bulk modulus, each atom of Sn would swell the crystal by 8.0 Å³, or 61% of a mean atom's volume. For the fixed cell's strain, 0.03 eV has been taken off its energy there. For a large misfit, larger cells changed the heats by up to 0.2 eV in our three tests, and may change them by more. This state has no moments, and no run started with one on the solute.", "On Rh the Sn would change the volume by +11.6 Å³, and has 8 Al at 2.70 Å and 6 Rh at 2.96 Å.", "Its binding energy with a vacancy of Al at 2.98 Å is 0.45 eV, so they attract. There the Sn, which is on Al, moves 0.10 Å towards the empty site. With other neighbours it is 0.58 eV for Rh at 2.58 Å. Each is counted from the solute and the vacancy in cells of their own, with every cell corrected for its strain. A lone vacancy takes −0.20 eV on Al and 2.01 eV on Rh, in the growth for which the heat of solution is given. A kind that takes over 0.3 eV more than the cheapest is rare, and its binding doesn't count.", "No site between the atoms was calculated. Each cell was relaxed again after the Sn, or a lone vacancy's neighbour, had been pushed 0.3 Å off its place, so that no symmetry could hold it. That gained no more than 0.02 eV. A lower form may still have been missed. Zero-point motion and the entropy of vibrations are left out."]}, "run_times": {"this_property": ["Choice of a supercell: 5 s on 16 vCPUs (AMD EPYC).", "r²SCAN single point, 3 runs (2 atoms, 6,912 k-points): 6 to 7 s each on 4 vCPUs (AMD EPYC), summing to 19 s.", "r²SCAN single point, 12 runs: from 18 s (64 atoms, 3×3×3 k-mesh, spin-polarised) to 89 s (63 atoms, 6×6×6 k-mesh) on 16 vCPUs (AMD EPYC), summing to 7.7 min.", "r²SCAN relaxation in a fixed cell, 18 runs (3×3×3 k-mesh): from 9 s (63 atoms, 5 steps) to 1.9 min (64 atoms, 5 steps) on 16 vCPUs (AMD EPYC), summing to 12 min.", "Together these used 5.3 vCPU-hours.", "Its runs, timed or not, include those on the perfect crystal, but not any shared ones behind its elements' energies and its competing phases."]}}